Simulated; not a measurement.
{"formula": "IrSe2F", "space_group": "C2/m", "property": "refractive index and optical absorption", "method": {"name": "r²SCAN by independent particles, moved to HSE06's gap, without excitons, local fields, phonons or spin–orbit coupling", "program": "dft", "known_error": "In our tests on 54 crystals with direct gaps over 1.2 eV, it missed the refractive index measured below the gap by 3% on average, while Abbe numbers were about a quarter too high, and absorption near the edge was often only half the measured."}, "notes": ["If p, d or f levels of Ir form a band edge, spin–orbit coupling mixes them, which can brighten a weak or forbidden transition, though not one that parity forbids, and can shrink the spread between polarisations.", "The onsets share the error of HSE06's gap. We have no test on such crystals, and in our tests on nine compounds of Pd, Pt or Ir without moments, none an oxide, fluoride or chloride, HSE06 missed the measured gap by 0.3 eV on average, either way.", "Coordinates of k are in the reciprocal axes of the conventional cell."], "caution": "Some of these results are doubtful; see the notes after them.", "structure": {"cell": {"a": 6.449, "b": 10.098, "c": 4.635, "beta": 95.23}, "sites": [["Ir", "4g", 0, 0.1685, 0], ["Se", "8j", 0.1952, 0.328, 0.291], ["F", "4i", 0.1374, 0, 0.2235]], "relaxed_in": "r²SCAN", "starting_structure": "a calculated one from the Alexandria database"}, "values": {"refractive_index_at_long_wavelengths": 3.27, "electronic_permittivity": 10.7, "refractive_index_at_589_nm": 3.82, "refractive_index_at_589_nm_by_polarisation": {"along b": 2.77, "at 46° from c": 3.86, "at 41° from a": 4.82}, "birefringence_at_long_wavelengths": 0.657, "birefringence_at_589_nm": 2.047, "abbe_number": null, "onset_of_direct_absorption_at_1_per_μm_eV": 1.43, "onset_above_band_gap_eV": 0.31, "onset_of_direct_absorption_at_10_per_μm_eV": 1.94, "direct_absorption_at_589_nm_per_μm": 13, "efficiency_of_an_ideal_solar_cell_0.5_μm_thick_by_direct_absorption_percent": 23.6}, "ground_state": {"method": "r²SCAN", "program": "dft", "energy_above_hull_meV_per_atom": 34, "magnetic_order": "none"}, "notes_on_the_results": {"notes": ["Every transition is moved up by 0.53 eV, which makes the least direct gap 1.42 eV, as in HSE06. The band gap in HSE06 is 1.12 eV, and without phonons nothing is absorbed between the two.", "The transition across r²SCAN's least direct gap, at a point near k = (0.44, 0, 0.28), is weak: its Kane energy 2|p|²/m is 0.70 eV, as a mean over polarisations. The first transition at that point whose mean Kane energy is 1 eV or more lies 1.11 eV higher.", "Some polarisation reaches 1 per μm at 1.42 eV, and at 1.77 eV all of them do, a spread of 0.35 eV. The first polarisation lies along b and the last at 46° from a, 90° apart.", "Up to 8 eV, the mean ε₂, smoothed by 0.1 eV, has a peak of 15 at 3.5 eV.", "Light of 589 nm lies above the direct gap, so the index there is the real part of a complex one, which we haven't tested and which can change fast with the wavelength. The mean index rises by 0.2523 from 656 to 486 nm, for an Abbe number of 11.2, which doesn't count, since the crystal absorbs at or near those wavelengths.", "The mean indices, the absorption, its onsets and the efficiency are from n and k averaged over the three principal polarisations, whose permittivities are the eigenvalues of the complex tensor. The electronic permittivity is the mean of those eigenvalues in the static limit, and so needn't be the mean index squared. At 589 nm the three polarisations have indices of 2.77, 3.86 and 4.82, and coefficients 4πk/λ of 28, 4.7 and 5.9 per μm. The onsets that are given for single polarisations are for linear ones, which needn't be these. Where the polarisations differ much, a real film or powder can be far from their mean, depending on its grains' size and orientation.", "Sunlight (AM1.5G) offers 43.8 mA/cm² above the band gap of 1.12 eV, of which a film 500 nm thick on a mirror, with no reflection at its front, absorbs 31.3 by direct transitions. With only the radiative loss of a perfect absorber with that gap, a film's efficiency would be 23.6%.", "The remaining notes are on the crystal's structure and ground state.", "In r²SCAN, a gap as narrow as this crystal's is often half the real one, or less."]}, "run_times": {"this_property": ["HSE06 single point with band energies (8 atoms, 96 k-points, bands at 5 k-points): 25 s on 16 vCPUs (AMD EPYC).", "r²SCAN single point with independent-particle optics (8 atoms, 252 k-points, 63-point k-mesh for the optics, 96 bands, k·p interpolation between the k-points): 68 s on 4 vCPUs (AMD EPYC).", "r²SCAN single point with independent-particle optics (8 atoms, 252 k-points, 1 k-point for the optics, 22 empty bands): 19 s on 4 vCPUs (AMD EPYC).", "Together these used 12 vCPU-minutes."]}}